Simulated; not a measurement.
{"formula": "NiRhP", "space_group": "P4/nmm", "property": "core-level shift in X-ray photoemission", "of": {"line": "Rh 3d", "reference": "rhodium, in space group 225"}, "method": {"name": "r²SCAN without spin–orbit coupling, with a core electron lifted to the Fermi level on one atom in a supercell of 48 atoms, and the valence electrons relaxed (ΔSCF). Our own script subtracts the reference crystal's result", "program": "VASP 6.6.1", "known_error": "In our tests on 43 lines of metals it missed the measured shifts by 0.3 eV on average, and Pd's and Pt's in intermetallics were about 0.6 too high."}, "notes": ["A positive shift is a higher binding energy than the reference's. The initial-state part is from the level's depth in the ground state, and the screening part is positive where the hole is screened less well than in the reference. Satellites, vibrations and surfaces are left out.", "The level's depth is from the crystal's own cell, and the screening part from two runs of the supercell with the same settings, with the hole and without. There the hole's atom is a species of its own, and the others may have softer PAW files.", "The reference was calculated at its measured structure."], "values": {"binding_energy_from_the_fermi_level_eV": 307.28, "binding_energy_shift_eV": 0.08, "initial_state_part_eV": -0.31, "screening_part_eV": 0.39, "counted_from": "the Fermi level", "reference_counted_from": "the Fermi level"}, "structure": {"origin_choice": 2, "cell": {"a": 3.491, "c": 5.833}, "sites": [["Ni", "2a", 0.75, 0.25, 0], ["Rh", "2c", 0.25, 0.25, 0.3682], ["P", "2c", 0.25, 0.25, 0.753]], "relaxed_in": "r²SCAN", "starting_structure": "a calculated one from the Materials Project"}, "ground_state": {"method": "r²SCAN", "program": "our DFT code", "energy_above_hull_meV_per_atom": 0, "magnetic_order": "none"}, "run_times": {"this_property": ["VASP, r²SCAN ground state with its core levels, 2 runs: 19 s (1 atom, 25×25×25 k-mesh) and 1.9 min (6 atoms, 1,210 k-points) on 16 vCPUs (AMD EPYC).", "VASP, r²SCAN ΔSCF core-level binding energy from a ground state and a core-hole run, 2 runs: 7.0 min (27 atoms, 4×4×4 k-mesh) and 12 min (48 atoms, 75 k-points) on 16 vCPUs (AMD EPYC).", "Together these used 5.7 vCPU-hours.", "Its runs, timed or not, include those on its reference."]}}